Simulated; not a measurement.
{"subject": "Diffusion of Cl as an interstitial along the Σ3 (112)[1-10] symmetric tilt boundary of TiN (rock salt)", "series": ["Interstitials diffusing along the Σ3 (112)[1-10] symmetric tilt boundary of TiN (rock salt), in which the moving element changes", "Diffusion of Cl as an interstitial along grain boundaries of TiN (rock salt), in which the boundary changes"], "method": "Plane-wave PAW r²SCAN, at a cutoff of 510 eV, with no spin–orbit coupling, zero-point energy, tunnelling or entropy. The periodic cell has 240 sites and one defect, 9.5 Å from its images. Its size is fixed, as are the atoms at its second boundary, 13.4 Å away. The perfect crystal's cell has 128 sites, and meshes that are about as dense. The perfect crystal's lowest form was also relaxed in r²SCAN in a cell of 432 sites. That changes its lowest energy by -0.20 eV in r²SCAN, and the segregation energies count from there. PBEsol and RPBE take r²SCAN's change. The perfect crystal's barriers are still the smaller cell's. A learned potential proposed the defect's forms and the hops between them, some of several atoms at once, within about 4.5 Å of the boundary. An optimiser of ours then relaxed on r²SCAN's forces the forms that might be lowest, and the forms and saddles of the lowest routes, aiming at 0.03 eV/Å, on 4 k-points and with a Gaussian smearing of 0.25 eV. Those runs had no spin. For some lesser hop it found only a path that stays under the route's top, and no saddle. Hops in which atoms pass from site to site in a ring round the cell were left out. Each relaxed hop was traced from end to end, in steps that move no atom by more than about 1 Å, so a short one may have no points but its ends and its top. No frequencies were calculated. Each energy is a single point on 24 k-points, with a search for lower electronic states, extrapolated from a smearing of 0.15 eV. There the program solves a few k-points and interpolates to the rest, and the search's trials take a coarser mesh. The other methods are such single points on r²SCAN's deciding structures, on 24 k-points, scaled to their own volume of TiN: PBEsol (480 eV, lengths × 0.9931) and RPBE (480 eV, lengths × 1.01). Lengths, charges and moments are r²SCAN's. A route is a chain of hops that carries Cl on without end, at least partly along the named direction, and its migration barrier is its highest point over that defect's lowest form. Each migration barrier counts from the lowest state in its own cell, so where the boundary binds the mover it can have a higher one than the crystal and still carry more.", "known_errors": "In random cases without a gap, a second search, twice as hard and on another potential, changed the easiest direction's value by 0.03 eV on average (2% of the mean value), and by over 0.1 eV in 4 of 32, and the other direction's by 0.02 eV on average (1% of the mean value), and by over 0.1 eV in 3 of 32. In tests, mostly of metals' grain boundaries, a new search in a cell of about twice the area changed the easiest direction's value by 0.15 eV on average (8% of the mean value), and by over 0.1 eV in 7 of 12, and the other direction's by 0.13 eV on average (6% of the mean value), and by over 0.1 eV in 3 of 11. One ordered boundary or interface at 0 K isn't a real one, which is more disordered and has many routes. ", "lab_check": "Too few measurements could be compared to pass or fail our migration barriers in conducting compounds. The mean error of r²SCAN was 1.56 eV for 3 loosely measured activation energies of guests in films of TiN (205% of their size, with all of ours too high). Such measurements disagree widely, and a film may have open gaps between its grains.", "clean_boundary": {"method": "r²SCAN", "crystal": "rock salt", "sigma": 3, "disorientation_deg": 60.0, "energy_J_m2": 2.389, "excess_volume_A": 0.42, "roomiest_hole_radius_A": 1.92, "roomiest_hole_radius_in_the_bulk_A": 1.83, "repeat_in_coincidence_cells": 1, "found_by": "A search of 555 trials on interatomic potentials, ranked by the learned PET-MAD, varied the grains' slide, the boundary's number of atoms and its repeat, at the crystal's composition. r²SCAN relaxed the lowest candidates, and this is the lowest of those that ended soundly, or the simplest that ties with it."}, "doubts": ["Some of these results are doubtful; see the notes after them."], "in_the_perfect_crystal": [{"defect": "Cl as an interstitial", "searched": {"PET-MAD": {"starts": 22, "forms": 5, "paths": 377}, "r²SCAN": {"forms": 5, "paths": 12, "further_tops_looked_at": 3}}, "forms": [{"form": "A", "Cl": {"neighbours_A": {"Ti": [2.32, 2.32, 2.36, 2.36, 2.45, 2.45], "N": [2.36]}, "next_atom_beyond_those_A": 2.9, "Voronoi_volume_A3": 12.0, "Bader_charge_e": -0.83}, "antisites": ["Cl on N"], "atoms_between_sites": ["N"], "over_the_lowest_form_eV": {"r²SCAN": 0.0}}, {"form": "B", "Cl": {"neighbours_A": {"Ti": [2.35, 2.37, 2.37, 2.38, 2.4, 2.41]}, "next_atom_beyond_those_A": 2.68, "Voronoi_volume_A3": 12.4, "Bader_charge_e": -0.86}, "antisites": ["Cl on N"], "over_the_lowest_form_eV": {"r²SCAN": 0.08}}, {"form": "C", "Cl": {"neighbours_A": {"Ti": [2.24, 2.24, 2.24], "N": [2.24]}, "next_atom_beyond_those_A": 2.5, "Voronoi_volume_A3": 11.6, "Bader_charge_e": -0.81}, "antisites": ["Cl on N"], "atoms_between_sites": ["N"], "host_atoms_well_off_their_sites": 1, "over_the_lowest_form_eV": {"r²SCAN": 0.93}}, {"form": "D", "Cl": {"neighbours_A": {"N": [1.6]}, "next_atom_beyond_those_A": 2.19, "Voronoi_volume_A3": 10.2, "Bader_charge_e": -0.32}, "antisites": ["Cl on N"], "atoms_between_sites": ["N"], "host_atoms_well_off_their_sites": 1, "over_the_lowest_form_eV": {"r²SCAN": 2.29}}, {"form": "E", "Cl": {"neighbours_A": {"Ti": [2.16, 2.16, 2.16, 2.16], "N": [2.22, 2.22, 2.22, 2.22]}, "next_atom_beyond_those_A": 3.54, "Voronoi_volume_A3": 9.0, "Bader_charge_e": -0.62}, "over_the_lowest_form_eV": {"r²SCAN": 2.68}}], "main_hops": [{"hop": 1, "between_forms": ["A", "C"], "atoms_that_move_A": [["N", 1.31]], "N_at_the_top": {"neighbours_A": {"N": [1.73, 2.25, 2.25], "Ti": [1.86, 1.9, 1.9, 2.23], "Cl": [2.3]}, "next_atom_beyond_those_A": 3.21, "Voronoi_volume_A3": 7.3, "Bader_charge_e": -1.12}, "top_over_its_two_ends_eV": {"r²SCAN": [1.4, 0.48]}, "top_over_the_lowest_form_eV": {"r²SCAN": 1.4}}, {"hop": 2, "between_forms": ["C", "D"], "atoms_that_move_A": [["N", 0.88]], "N_at_the_top": {"neighbours_A": {"Cl": [1.7], "Ti": [1.94, 1.94, 1.94]}, "next_atom_beyond_those_A": 2.33, "Voronoi_volume_A3": 8.1, "Bader_charge_e": -1.13}, "top_over_its_two_ends_eV": {"r²SCAN": [1.38, 0.02]}, "top_over_the_lowest_form_eV": {"r²SCAN": 2.31}}, {"hop": 3, "between_forms": ["E", "D"], "atoms_that_move_A": [["Cl", 1.22]], "Cl_at_the_top": {"neighbours_A": {"N": [2.04, 2.36, 2.36, 2.36], "Ti": [2.14, 2.14, 2.14, 2.33]}, "next_atom_beyond_those_A": 3.09, "Voronoi_volume_A3": 9.8, "Bader_charge_e": -0.65}, "top_over_its_two_ends_eV": {"r²SCAN": [0.13, 0.53]}, "top_over_the_lowest_form_eV": {"r²SCAN": 2.81}}], "lowest_route_in_any_direction": {"hops_in_a_repeat": 8, "repeat_A": 3.0, "highest_hop": 3, "migration_barrier_eV": {"r²SCAN": 2.81, "PBEsol": 2.86, "RPBE": 2.58}}}], "at_the_boundary": [{"defect": "Cl as an interstitial", "searched": {"PET-MAD": {"starts": 87, "forms": 66, "paths": 543}, "r²SCAN": {"forms": 11, "paths": 12, "further_tops_looked_at": 15}}, "forms": [{"form": "A", "Cl": {"height_A": 0.0, "neighbours_A": {"Ti": [2.49, 2.49, 2.49, 2.49, 2.54, 2.54]}, "next_atom_beyond_those_A": 3.01, "Voronoi_volume_A3": 14.7, "Bader_charge_e": -0.86}, "antisites": ["Cl on N"], "atoms_between_sites": ["N"], "host_atoms_well_off_their_sites": 1, "over_the_lowest_form_eV": {"r²SCAN": 0.0}}, {"form": "B", "Cl": {"height_A": 0.0, "neighbours_A": {"Ti": [2.49, 2.49, 2.5, 2.5, 2.51, 2.51]}, "next_atom_beyond_those_A": 3.0, "Voronoi_volume_A3": 14.6, "Bader_charge_e": -0.87}, "antisites": ["Cl on N"], "atoms_between_sites": ["N"], "host_atoms_well_off_their_sites": 1, "over_the_lowest_form_eV": {"r²SCAN": 0.09}}, {"form": "C", "Cl": {"height_A": 0.0, "neighbours_A": {"Ti": [2.34, 2.34, 2.63, 2.63, 2.63, 2.63], "N": [2.44, 2.86, 2.86, 2.86, 2.86]}, "next_atom_beyond_those_A": 3.04, "Voronoi_volume_A3": 13.7, "Bader_charge_e": -0.8}, "antisites": ["Cl on N"], "atoms_between_sites": ["N"], "host_atoms_well_off_their_sites": 1, "over_the_lowest_form_eV": {"r²SCAN": 1.15}}, {"form": "D", "Cl": {"height_A": 0.0, "neighbours_A": {"Ti": [2.2, 2.21, 2.24, 2.24]}, "next_atom_beyond_those_A": 2.57, "Voronoi_volume_A3": 11.4, "Bader_charge_e": -0.71}, "over_the_lowest_form_eV": {"r²SCAN": 2.7}}, {"form": "E", "Cl": {"height_A": 0.02, "neighbours_A": {"Ti": [2.45, 2.46, 2.47, 2.53, 2.55, 2.57]}, "next_atom_beyond_those_A": 2.99, "Voronoi_volume_A3": 14.9, "Bader_charge_e": -0.89}, "antisites": ["Cl on N"], "atoms_between_sites": ["N"], "host_atoms_well_off_their_sites": 1, "over_the_lowest_form_eV": {"r²SCAN": 3.03}}, {"form": "F", "Cl": {"height_A": 1.12, "neighbours_A": {"Ti": [2.32, 2.34, 2.35, 2.37, 2.41], "N": [2.43]}, "next_atom_beyond_those_A": 2.88, "Voronoi_volume_A3": 12.8, "Bader_charge_e": -0.8}, "antisites": ["Cl on N"], "atoms_between_sites": ["N"], "host_atoms_well_off_their_sites": 1, "over_the_lowest_form_eV": {"r²SCAN": 3.1}}, {"form": "G", "Cl": {"height_A": 0.02, "neighbours_A": {"Ti": [2.32, 2.34, 2.64, 2.69, 2.7, 2.78], "N": [2.49, 2.8, 2.84, 2.86]}, "next_atom_beyond_those_A": 2.98, "Voronoi_volume_A3": 14.2, "Bader_charge_e": -0.83}, "antisites": ["Cl on N"], "atoms_between_sites": ["N", "N", "N"], "host_atoms_well_off_their_sites": 3, "over_the_lowest_form_eV": {"r²SCAN": 4.32}}], "main_hops": [{"hop": 1, "between_forms": ["C", "C"], "atoms_that_move_A": [["Cl", 2.99], ["N", 1.74], ["N", 1.74]], "Cl_at_the_top": {"height_A": 0.0, "neighbours_A": {"Ti": [2.34, 2.34, 2.68, 2.68, 2.7, 2.7], "N": [2.49, 2.49, 2.64, 2.65, 2.92, 2.92]}, "next_atom_beyond_those_A": 3.31, "Voronoi_volume_A3": 14.3, "Bader_charge_e": -0.8}, "top_over_its_two_ends_eV": {"r²SCAN": [1.48, 1.48]}, "top_over_the_lowest_form_eV": {"r²SCAN": 2.63}}, {"hop": 2, "between_forms": ["G", "C"], "atoms_that_move_A": [["N", 2.51], ["N", 1.49]], "N_at_the_top": {"height_A": 0.44, "neighbours_A": {"Ti": [1.81, 1.91, 2.0]}, "next_atom_beyond_those_A": 2.25, "Voronoi_volume_A3": 10.8, "Bader_charge_e": -1.32}, "top_over_its_two_ends_eV": {"r²SCAN": [0.53, 3.69]}, "top_over_the_lowest_form_eV": {"r²SCAN": 4.84}}, {"hop": 3, "between_forms": ["G", "F"], "atoms_that_move_A": [["Cl", 2.68], ["N", 1.75]], "Cl_at_the_top": {"height_A": 0.44, "neighbours_A": {"Ti": [2.18, 2.47, 2.59, 2.61], "N": [2.34, 2.71, 2.75, 2.8]}, "next_atom_beyond_those_A": 2.9, "Voronoi_volume_A3": 14.4, "Bader_charge_e": -0.8}, "top_over_its_two_ends_eV": {"r²SCAN": [0.89, 2.11]}, "top_over_the_lowest_form_eV": {"r²SCAN": 5.21}}, {"hop": 4, "between_forms": ["D", "F"], "atoms_that_move_A": [["N", 2.92], ["Cl", 2.35], ["N", 1.72]], "Cl_at_the_top": {"height_A": 0.79, "neighbours_A": {"Ti": [2.28, 2.3, 2.32]}, "next_atom_beyond_those_A": 2.57, "Voronoi_volume_A3": 14.1, "Bader_charge_e": -0.84}, "top_over_its_two_ends_eV": {"r²SCAN": [2.61, 2.21]}, "top_over_the_lowest_form_eV": {"r²SCAN": 5.31}}, {"hop": 5, "between_forms": ["E", "D"], "atoms_that_move_A": [["N", 3.81], ["Cl", 3.21], ["N", 2.03]], "Cl_at_the_top": {"height_A": 0.0, "neighbours_A": {"Ti": [2.21, 2.21, 2.21, 2.21, 2.7], "N": [2.33, 2.5, 2.5]}, "next_atom_beyond_those_A": 3.09, "Voronoi_volume_A3": 11.2, "Bader_charge_e": -0.99}, "top_over_its_two_ends_eV": {"r²SCAN": [2.63, 2.96]}, "top_over_the_lowest_form_eV": {"r²SCAN": 5.66}}], "lowest_route_along_[1-10]": {"hops_in_a_repeat": 1, "repeat_A": {"[1-10]": 2.99, "[11-1]": 0.0}, "highest_hop": 1, "migration_barrier_eV": {"r²SCAN": 2.63, "PBEsol": 2.16, "RPBE": 2.21}}, "lowest_route_along_[11-1]": {"hops_in_a_repeat": 8, "repeat_A": {"[1-10]": 0.0, "[11-1]": 7.33}, "highest_hop": 5, "migration_barrier_eV": {"r²SCAN": 5.66, "PBEsol": 5.25, "RPBE": 5.08}}}], "result": {"in the perfect crystal": {"migration_barrier_eV": {"r²SCAN": 2.81, "PBEsol": 2.86, "RPBE": 2.58}}, "along [1-10]": {"migration_barrier_eV": {"r²SCAN": 2.63, "PBEsol": 2.16, "RPBE": 2.21}}, "along [11-1]": {"migration_barrier_eV": {"r²SCAN": 5.66, "PBEsol": 5.25, "RPBE": 5.08}}, "segregation_energy_eV_negative_if_bound": {"r²SCAN": -7.47, "PBEsol": -7.0, "RPBE": -6.84}, "easiest_top_over_the_lowest_state_in_the_perfect_crystal_eV": {"r²SCAN": -4.84, "PBEsol": -4.84, "RPBE": -4.63}, "easiest_direction_less_the_perfect_crystal_eV": {"r²SCAN": -0.18, "PBEsol": -0.7, "RPBE": -0.36}, "agreement": "The methods agree on the sign. In r²SCAN, PBEsol and RPBE the migration barrier is lower along the boundary. They span 0.52 eV, or 74% of the largest.", "with_the_segregation_energy_counted": {"about": "That difference plus the segregation energy is the change in the activation energy of the flux that this defect carries, while it's dilute and in equilibrium with the perfect crystal. A strongly bound one soon fills its sites, and then gains less. Another defect may carry more.", "easiest_direction_less_the_perfect_crystal_eV": {"r²SCAN": -7.66, "PBEsol": -7.7, "RPBE": -7.2}, "agreement": "The methods agree on the sign. In r²SCAN, PBEsol and RPBE that flux has a lower activation energy along the boundary. They span 0.50 eV, or 6% of the largest."}, "log10_rates": {"about": "The common logarithm of (kT/h) exp(−E/kT), per second, with that migration barrier as E. The prefactor is assumed, and entropies and correlation are left out, so it may be off by a few powers of ten. It's for a defect that is already there.", "at_100_C": {"easiest direction": {"r²SCAN": -22.6, "PBEsol": -16.3, "RPBE": -17.0, "spread": 6.3}, "perfect crystal": {"r²SCAN": -25.1, "PBEsol": -25.7, "RPBE": -22.0, "spread": 3.7}}, "at_400_C": {"easiest direction": {"r²SCAN": -6.5, "PBEsol": -3.0, "RPBE": -3.4, "spread": 3.5}, "perfect crystal": {"r²SCAN": -7.9, "PBEsol": -8.3, "RPBE": -6.2, "spread": 2.1}}}}, "structures": {"of": "Cl as an interstitial, at the boundary, relaxed in r²SCAN", "cell_A": [[5.9852, 7.3304, 0.0], [-5.9852, 7.3304, 0.0], [0.0, 0.0, 26.7566]], "boundary_at_z_A": 13.38, "symbols": "N Ti N Ti Ti N N Ti Ti N N Ti N Ti Ti N N Ti Ti N N Ti N Ti Ti N N Ti Ti N N Ti N Ti Ti N N Ti Ti N Ti N N Ti Ti N N Ti N Ti Ti N Ti N N Ti Ti N N Ti N Ti Ti N N Ti N Ti Ti N Ti N N Ti Ti N N Ti N Ti Ti N Ti N N Ti Ti N N Ti Ti N N Ti Ti N N Ti N Ti Ti N Ti N N Ti Ti N N Ti N Ti Ti N N Ti N Ti Ti N Ti N N Ti Ti N N Ti N Ti Ti N Ti N N Ti Ti N N Ti Ti N N Ti Ti N N Ti N Ti Ti N Ti N N Ti Ti N N Ti N Ti Ti N N Ti N Ti Ti N Ti N N Ti Ti N N Ti N Ti Ti N Ti N N Ti Ti N N Ti Ti N N Ti Ti N N Ti N Ti Ti N Ti N N Ti Ti N N Ti N Ti Ti N N Ti N Ti Ti N Ti N N Ti Ti N N Ti N Ti Ti N Ti N N Ti Ti N N Ti Cl", "lowest_form_A": [[-2.24, 7.58, 0.0], [-2.24, 11.2, 0.0], [-0.75, 12.22, 1.2], [-0.75, 8.59, 1.25], [-2.24, 13.46, 1.82], [-2.24, 9.83, 1.9], [-2.24, 9.83, 24.85], [-2.24, 13.46, 24.94], [-0.75, 8.59, 25.5], [-0.75, 12.22, 25.56], [0.75, 0.25, 0.0], [0.75, 3.87, 0.0], [2.24, 4.88, 1.2], [2.24, 1.26, 1.25], [0.75, 6.13, 1.82], [0.75, 2.5, 1.9], [0.75, 2.5, 24.85], [0.75, 6.13, 24.94], [2.24, 1.26, 25.5], [2.24, 4.88, 25.56], [0.75, 7.58, 0.0], [0.75, 11.2, 0.0], [2.24, 12.22, 1.2], [2.24, 8.59, 1.25], [0.75, 13.46, 1.82], [0.75, 9.83, 1.9], [0.75, 9.83, 24.85], [0.75, 13.46, 24.94], [2.24, 8.59, 25.5], [2.24, 12.22, 25.56], [3.74, 7.58, 0.0], [3.74, 11.2, 0.0], [5.24, 12.22, 1.2], [5.24, 8.59, 1.25], [3.74, 13.46, 1.82], [3.74, 9.83, 1.9], [3.74, 9.83, 24.85], [3.74, 13.46, 24.94], [5.24, 8.59, 25.5], [5.24, 12.22, 25.56], [-0.74, 11.0, 2.77], [-0.75, 14.65, 2.78], [-2.24, 12.24, 3.63], [-2.24, 8.56, 3.68], [-0.75, 13.46, 4.47], [-0.75, 9.78, 4.52], [-2.25, 14.66, 5.37], [-2.24, 11.0, 5.38], [-0.75, 12.22, 6.2], [-0.74, 8.57, 6.22], [-2.25, 13.42, 7.08], [-2.24, 9.76, 7.09], [-0.75, 10.99, 7.92], [-0.74, 7.32, 7.93], [-2.25, 12.21, 8.77], [-2.22, 8.52, 8.81], [-0.76, 13.46, 9.59], [-0.75, 9.74, 9.67], [-2.25, 7.34, 10.52], [-2.24, 11.02, 10.52], [-0.81, 12.16, 11.3], [-0.76, 8.53, 11.46], [-2.27, 13.41, 12.1], [-2.25, 9.78, 12.13], [-0.76, 14.34, 13.38], [-0.67, 10.7, 13.38], [-2.25, 9.78, 14.63], [-2.27, 13.41, 14.65], [-0.76, 8.53, 15.3], [-0.81, 12.16, 15.46], [-2.24, 11.02, 16.23], [-2.25, 7.33, 16.24], [-0.75, 9.74, 17.08], [-0.76, 13.45, 17.16], [-2.22, 8.52, 17.95], [-2.25, 12.21, 17.98], [-0.74, 7.32, 18.83], [-0.75, 10.99, 18.84], [-2.24, 9.76, 19.67], [-2.25, 13.42, 19.68], [-0.74, 8.57, 20.54], [-0.75, 12.22, 20.55], [-2.24, 11.0, 21.38], [-2.25, 14.66, 21.39], [-0.75, 9.78, 22.23], [-0.75, 13.46, 22.29], [-2.24, 8.56, 23.08], [-2.24, 12.24, 23.13], [-0.75, 14.65, 23.97], [-0.74, 11.0, 23.98], [2.24, 3.67, 2.77], [2.24, 7.32, 2.78], [0.75, 4.91, 3.63], [0.75, 1.23, 3.68], [2.24, 6.13, 4.46], [2.24, 2.45, 4.52], [0.75, 7.33, 5.38], [0.75, 3.67, 5.38], [2.24, 4.89, 6.21], [2.25, 1.23, 6.22], [0.74, 6.1, 7.08], [0.74, 2.44, 7.08], [2.24, 3.65, 7.93], [2.25, 0.0, 7.92], [0.75, 4.88, 8.78], [0.73, 1.2, 8.8], [2.24, 6.1, 9.64], [2.24, 2.44, 9.64], [0.75, 0.01, 10.5], [0.73, 3.69, 10.55], [2.24, 4.83, 11.43], [2.24, 1.33, 11.27], [0.76, 6.08, 12.11], [0.76, 2.44, 12.14], [2.24, 7.04, 13.38], [2.27, 3.41, 13.38], [0.76, 2.44, 14.62], [0.76, 6.08, 14.64], [2.24, 1.33, 15.48], [2.24, 4.82, 15.33], [0.73, 3.69, 16.2], [0.75, 0.01, 16.26], [2.24, 2.44, 17.12], [2.24, 6.1, 17.12], [0.73, 1.2, 17.96], [0.75, 4.88, 17.97], [2.25, 0.0, 18.84], [2.24, 3.65, 18.82], [0.74, 2.44, 19.68], [0.74, 6.09, 19.68], [2.25, 1.23, 20.54], [2.24, 4.89, 20.55], [0.75, 3.67, 21.38], [0.75, 7.32, 21.38], [2.24, 2.45, 22.24], [2.24, 6.13, 22.29], [0.75, 1.23, 23.08], [0.75, 4.91, 23.13], [2.24, 7.32, 23.97], [2.25, 3.67, 23.99], [2.25, 11.0, 2.77], [2.24, 14.65, 2.78], [0.75, 12.24, 3.63], [0.75, 8.56, 3.68], [2.24, 13.46, 4.47], [2.24, 9.78, 4.52], [0.75, 14.66, 5.37], [0.75, 11.0, 5.38], [2.25, 12.22, 6.2], [2.25, 8.56, 6.22], [0.75, 13.42, 7.06], [0.75, 9.76, 7.1], [2.25, 11.0, 7.91], [2.24, 7.33, 7.93], [0.75, 12.21, 8.78], [0.76, 8.52, 8.84], [2.24, 13.45, 9.62], [2.25, 9.74, 9.68], [0.75, 7.33, 10.54], [0.77, 10.97, 10.49], [2.28, 12.21, 11.3], [2.25, 8.52, 11.48], [0.56, 13.31, 12.03], [0.75, 9.72, 12.13], [0.81, 12.0, 13.38], [2.22, 10.68, 13.38], [0.75, 9.72, 14.63], [0.57, 13.31, 14.73], [2.25, 8.52, 15.27], [2.28, 12.21, 15.45], [0.77, 10.96, 16.27], [0.75, 7.33, 16.22], [2.25, 9.74, 17.08], [2.24, 13.45, 17.14], [0.76, 8.52, 17.92], [0.75, 12.21, 17.98], [2.24, 7.32, 18.82], [2.25, 11.0, 18.84], [0.75, 9.76, 19.66], [0.75, 13.42, 19.69], [2.25, 8.56, 20.53], [2.25, 12.22, 20.56], [0.75, 11.0, 21.37], [0.75, 14.66, 21.39], [2.24, 9.78, 22.23], [2.24, 13.46, 22.29], [0.75, 8.56, 23.08], [0.75, 12.24, 23.13], [2.24, 14.64, 23.97], [2.25, 11.0, 23.99], [5.24, 11.0, 2.77], [5.24, 14.65, 2.79], [3.74, 12.24, 3.63], [3.74, 8.56, 3.68], [5.24, 13.46, 4.47], [5.24, 9.78, 4.52], [3.74, 14.66, 5.37], [3.74, 11.0, 5.38], [5.24, 12.22, 6.21], [5.24, 8.56, 6.22], [3.74, 13.42, 7.07], [3.74, 9.76, 7.1], [5.24, 10.99, 7.92], [5.23, 7.34, 7.91], [3.74, 12.21, 8.78], [3.73, 8.54, 8.84], [5.24, 13.43, 9.64], [5.24, 9.75, 9.68], [3.73, 7.34, 10.53], [3.74, 10.97, 10.53], [5.26, 12.13, 11.42], [5.24, 8.54, 11.45], [3.86, 13.32, 12.05], [3.75, 9.76, 12.15], [5.23, 14.33, 13.38], [5.25, 10.7, 13.38], [3.75, 9.76, 14.61], [3.86, 13.31, 14.71], [5.24, 8.54, 15.31], [5.26, 12.13, 15.34], [3.74, 10.96, 16.23], [3.73, 7.33, 16.23], [5.24, 9.74, 17.08], [5.24, 13.43, 17.12], [3.73, 8.54, 17.92], [3.74, 12.21, 17.98], [5.23, 7.34, 18.85], [5.24, 10.99, 18.83], [3.74, 9.76, 19.66], [3.74, 13.42, 19.69], [5.24, 8.56, 20.54], [5.24, 12.22, 20.55], [3.74, 11.0, 21.37], [3.74, 14.66, 21.39], [5.24, 9.78, 22.23], [5.24, 13.46, 22.29], [3.74, 8.56, 23.08], [3.74, 12.24, 23.13], [5.24, 14.65, 23.97], [5.24, 11.0, 23.99], [2.24, 0.0, 13.38]], "top_of_the_easiest_route_A": [[-2.24, 7.58, 0.0], [-2.24, 11.2, 0.0], [-0.75, 12.22, 1.2], [-0.75, 8.59, 1.25], [-2.24, 13.46, 1.82], [-2.24, 9.83, 1.9], [-2.24, 9.83, 24.85], [-2.24, 13.46, 24.94], [-0.75, 8.59, 25.5], [-0.75, 12.22, 25.56], [0.75, 0.25, 0.0], [0.75, 3.87, 0.0], [2.24, 4.88, 1.2], [2.24, 1.26, 1.25], [0.75, 6.13, 1.82], [0.75, 2.5, 1.9], [0.75, 2.5, 24.85], [0.75, 6.13, 24.94], [2.24, 1.26, 25.5], [2.24, 4.88, 25.56], [0.75, 7.58, 0.0], [0.75, 11.2, 0.0], [2.24, 12.22, 1.2], [2.24, 8.59, 1.25], [0.75, 13.46, 1.82], [0.75, 9.83, 1.9], [0.75, 9.83, 24.85], [0.75, 13.46, 24.94], [2.24, 8.59, 25.5], [2.24, 12.22, 25.56], [3.74, 7.58, 0.0], [3.74, 11.2, 0.0], [5.24, 12.22, 1.2], [5.24, 8.59, 1.25], [3.74, 13.46, 1.82], [3.74, 9.83, 1.9], [3.74, 9.83, 24.85], [3.74, 13.46, 24.94], [5.24, 8.59, 25.5], [5.24, 12.22, 25.56], [-0.75, 11.0, 2.77], [-0.75, 14.65, 2.78], [-2.24, 12.24, 3.63], [-2.24, 8.56, 3.67], [-0.75, 13.46, 4.46], [-0.75, 9.78, 4.51], [-2.24, 14.66, 5.36], [-2.24, 11.0, 5.37], [-0.75, 12.22, 6.2], [-0.74, 8.56, 6.21], [-2.25, 13.43, 7.07], [-2.24, 9.77, 7.07], [-0.75, 10.98, 7.91], [-0.74, 7.33, 7.9], [-2.24, 12.23, 8.76], [-2.24, 8.52, 8.77], [-0.74, 13.45, 9.63], [-0.75, 9.76, 9.64], [-2.25, 7.31, 10.5], [-2.25, 11.07, 10.52], [-0.74, 12.18, 11.39], [-0.77, 8.65, 11.3], [-2.24, 13.39, 12.11], [-2.24, 9.93, 12.09], [-0.67, 14.41, 13.38], [-0.77, 10.77, 13.38], [-2.24, 9.93, 14.67], [-2.24, 13.39, 14.64], [-0.77, 8.65, 15.46], [-0.74, 12.18, 15.36], [-2.25, 11.07, 16.24], [-2.25, 7.31, 16.26], [-0.75, 9.76, 17.12], [-0.74, 13.44, 17.12], [-2.24, 8.52, 17.99], [-2.24, 12.23, 18.0], [-0.74, 7.33, 18.86], [-0.75, 10.98, 18.84], [-2.24, 9.77, 19.69], [-2.25, 13.43, 19.68], [-0.74, 8.56, 20.55], [-0.75, 12.22, 20.56], [-2.24, 11.0, 21.38], [-2.24, 14.66, 21.39], [-0.75, 9.78, 22.24], [-0.75, 13.46, 22.3], [-2.24, 8.56, 23.09], [-2.24, 12.24, 23.13], [-0.75, 14.65, 23.98], [-0.75, 11.0, 23.99], [2.24, 3.67, 2.77], [2.25, 7.32, 2.78], [0.75, 4.91, 3.62], [0.75, 1.23, 3.67], [2.25, 6.13, 4.46], [2.24, 2.45, 4.51], [0.75, 7.33, 5.36], [0.75, 3.67, 5.37], [2.25, 4.89, 6.2], [2.24, 1.23, 6.21], [0.75, 6.1, 7.06], [0.75, 2.43, 7.08], [2.25, 3.65, 7.91], [2.24, -0.0, 7.9], [0.76, 4.88, 8.75], [0.72, 1.19, 8.82], [2.23, 6.12, 9.63], [2.25, 2.43, 9.64], [0.75, 0.0, 10.54], [0.74, 3.66, 10.49], [2.23, 4.85, 11.39], [2.27, 1.32, 11.3], [0.75, 6.0, 12.07], [0.78, 2.45, 12.14], [2.16, 7.08, 13.38], [2.27, 3.44, 13.38], [0.78, 2.45, 14.61], [0.75, 5.99, 14.69], [2.27, 1.32, 15.46], [2.23, 4.85, 15.36], [0.74, 3.65, 16.27], [0.75, 0.0, 16.22], [2.25, 2.43, 17.12], [2.23, 6.12, 17.12], [0.72, 1.19, 17.93], [0.76, 4.88, 18.0], [2.24, -0.0, 18.86], [2.25, 3.65, 18.85], [0.75, 2.43, 19.68], [0.75, 6.09, 19.7], [2.24, 1.23, 20.55], [2.25, 4.89, 20.56], [0.75, 3.66, 21.39], [0.75, 7.33, 21.4], [2.24, 2.45, 22.24], [2.25, 6.13, 22.3], [0.75, 1.23, 23.08], [0.75, 4.91, 23.13], [2.25, 7.32, 23.98], [2.24, 3.67, 23.99], [2.25, 11.0, 2.76], [2.24, 14.65, 2.78], [0.75, 12.24, 3.62], [0.75, 8.56, 3.67], [2.24, 13.46, 4.46], [2.24, 9.78, 4.52], [0.75, 14.66, 5.36], [0.75, 11.0, 5.37], [2.24, 12.22, 6.19], [2.25, 8.56, 6.22], [0.74, 13.43, 7.06], [0.75, 9.76, 7.08], [2.24, 11.0, 7.88], [2.25, 7.32, 7.92], [0.74, 12.21, 8.75], [0.78, 8.52, 8.82], [2.25, 13.44, 9.58], [2.23, 9.72, 9.66], [0.74, 7.33, 10.54], [0.76, 10.98, 10.49], [2.25, 12.12, 11.16], [2.22, 8.51, 11.57], [0.74, 13.33, 12.07], [0.72, 9.78, 12.14], [2.23, 12.97, 13.38], [2.2, 10.79, 13.38], [0.72, 9.78, 14.61], [0.74, 13.32, 14.69], [2.22, 8.51, 15.19], [2.25, 12.11, 15.6], [0.76, 10.98, 16.27], [0.74, 7.33, 16.22], [2.23, 9.72, 17.09], [2.25, 13.44, 17.17], [0.78, 8.52, 17.94], [0.74, 12.21, 18.0], [2.25, 7.32, 18.84], [2.24, 11.0, 18.87], [0.75, 9.76, 19.68], [0.74, 13.42, 19.7], [2.25, 8.56, 20.54], [2.24, 12.22, 20.57], [0.75, 10.99, 21.39], [0.75, 14.66, 21.4], [2.24, 9.78, 22.24], [2.24, 13.45, 22.3], [0.75, 8.56, 23.08], [0.75, 12.24, 23.13], [2.24, 14.64, 23.98], [2.25, 11.0, 23.99], [5.24, 11.0, 2.76], [5.24, 14.65, 2.78], [3.74, 12.24, 3.62], [3.74, 8.56, 3.68], [5.24, 13.46, 4.46], [5.24, 9.78, 4.52], [3.74, 14.66, 5.35], [3.74, 10.99, 5.37], [5.24, 12.22, 6.18], [5.24, 8.56, 6.22], [3.74, 13.42, 7.03], [3.74, 9.75, 7.09], [5.24, 11.0, 7.88], [5.23, 7.32, 7.92], [3.74, 12.2, 8.73], [3.74, 8.51, 8.84], [5.23, 13.44, 9.58], [5.25, 9.72, 9.66], [3.74, 7.34, 10.56], [3.74, 10.9, 10.45], [5.23, 12.12, 11.15], [5.26, 8.51, 11.57], [3.74, 13.22, 12.03], [3.74, 9.8, 12.15], [5.25, 12.96, 13.38], [5.29, 10.78, 13.38], [3.74, 9.8, 14.61], [3.74, 13.22, 14.73], [5.26, 8.51, 15.19], [5.23, 12.11, 15.6], [3.74, 10.9, 16.31], [3.74, 7.34, 16.2], [5.25, 9.72, 17.1], [5.23, 13.44, 17.17], [3.74, 8.51, 17.92], [3.74, 12.2, 18.03], [5.23, 7.32, 18.84], [5.24, 10.99, 18.87], [3.74, 9.75, 19.67], [3.74, 13.42, 19.72], [5.24, 8.56, 20.54], [5.24, 12.22, 20.57], [3.74, 10.99, 21.38], [3.74, 14.66, 21.4], [5.24, 9.78, 22.24], [5.24, 13.45, 22.3], [3.74, 8.56, 23.08], [3.74, 12.24, 23.13], [5.24, 14.64, 23.97], [5.24, 11.0, 23.99], [3.76, 0.47, 13.38]]}, "notes_on_the_results": {"doubts": ["For Cl as an interstitial, at the boundary: its lowest form has an atom on another element's site, and might come apart. Such forms weren't sought systematically, so other cells may have one that was missed. In r²SCAN, at the relaxations' settings, it lies 2.69 eV under the lowest relaxed form with none, from which its barriers would be that much lower.", "For Cl as an interstitial, at the boundary: its route along [1-10] passes a form with an atom on another element's site, and such routes weren't sought systematically.", "For Cl as an interstitial, at the boundary: its route along [11-1] passes a form with an atom on another element's site, and such routes weren't sought systematically.", "For Cl as an interstitial, at the boundary: its lowest form also has N of the clean cell over 0.7 Å from any site, as when the guest pushes an atom aside or takes its place.", "For Cl as an interstitial, at the boundary: its highest hop along [11-1] moves 3 atoms at once, by 9.1 Å in all, in a cell only 9.5 Å wide, so its barrier may depend on that width.", "For Cl as an interstitial, in the perfect crystal: its lowest form has an atom on another element's site, and might come apart. Such forms weren't sought systematically, so other cells may have one that was missed. In r²SCAN, at the relaxations' settings, it lies 2.63 eV under the lowest relaxed form with none, from which its barriers would be that much lower.", "For Cl as an interstitial, in the perfect crystal: its route in any direction passes a form with an atom on another element's site, and such routes weren't sought systematically.", "For Cl as an interstitial, in the perfect crystal: its lowest form also has N of the clean cell over 0.7 Å from any site, as when the guest pushes an atom aside or takes its place."]}, "run_times": ["search for forms and paths on the learned potential PET-MAD (241 atoms): 15,312 s on 16 vCPUs (AMD EPYC).", "r²SCAN relaxations of forms, paths and saddles in the DFT code, 17 runs (241 atoms): 16 to 266 s each on one H100.", "force constants on the learned potential PET-MAD, from which DFT's optimiser starts, 13 runs (241 atoms): 82 to 373 s each on 8 vCPUs (AMD EPYC, Intel Xeon).", "search for forms and paths on the learned potential PET-MAD, 29 runs (129 to 241 atoms): 25 to 4,185 s each on 8 vCPUs (AMD EPYC, Intel Xeon).", "r²SCAN single point, with a search for lower electronic states, in the DFT code, 23 runs (129 to 433 atoms): 29 to 138 s each on one H100.", "PBEsol stresses of the perfect crystal, for its lattice, in the DFT code (2 atoms): 5 s on 16 vCPUs (AMD EPYC).", "PBEsol single point, with a search for lower electronic states, in the DFT code, 5 runs (129 to 241 atoms): 21 to 41 s each on one H100.", "RPBE stresses of the perfect crystal, for its lattice, in the DFT code (2 atoms): 5 s on 16 vCPUs (AMD EPYC).", "RPBE single point, with a search for lower electronic states, in the DFT code, 5 runs (129 to 241 atoms): 19 to 42 s each on one H100.", "r²SCAN single point, with a search for lower electronic states, in the DFT code, in which at least one calculation stopped for want of memory (240 atoms): 1,612 s on 16 vCPUs (AMD EPYC).", "r²SCAN single point, with a search for lower electronic states, in the DFT code (240 atoms): 59 s on one H200.", "PBEsol single point, with a search for lower electronic states, in the DFT code, 2 runs (128 to 240 atoms): 151 to 1,224 s each on 16 vCPUs (AMD EPYC).", "RPBE single point, with a search for lower electronic states, in the DFT code, 2 runs (128 to 240 atoms): 141 to 1,173 s each on 16 vCPUs (AMD EPYC).", "r²SCAN relaxations of forms, paths and saddles in the DFT code, 20 runs (129 atoms): 232 to 2,541 s each on 8 vCPUs (AMD EPYC 9755).", "r²SCAN single point, with a search for lower electronic states, in the DFT code (128 atoms): 316 s on 16 vCPUs (AMD EPYC).", "r²SCAN relaxation (129 atoms): 201 s on 8 vCPUs (AMD EPYC 9755).", "r²SCAN relaxation (433 atoms): 24 s on one H100."]}